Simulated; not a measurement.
{"series": "A molecule breaks one of a surface atom's bonds (the etchant: HF; the surface: β-Si₃N₄(0001) with 6.0 NH₂ and 6.0 NH per nm²; the site: 1; the bond: to OCH₃; the atom's end groups: (OCH₃); the atom's bonds to the solid: 3)", "what_changes": "the proton's relay", "about": "These values are gathered from the members' own records, and the series may have further members that aren't given here. A pair of members is compared in the methods that have both. The methods disagree on it if two put it in opposite orders, each by more than any stated margin, and it's otherwise too close to tell if one is within that margin. Signs are counted likewise. A percentage is null where the mean size is within the margin. Agreement between methods doesn't show that they're right.", "quantities": [{"quantity": "the barrier from the lowest earlier minimum on the surface to the saddle, in eV", "methods_and_checks": [{"for": ["H₂O"], "about": "Plane-wave PAW DFT on slabs in VASP 6.6.1, with no zero-point terms. A learned potential proposed the structures, r²SCAN+rVV10 converged them, and any other method is a single point on those. Where 17 saddles from the same search were set against experiments, mostly for small molecules on silicon and metals, r²SCAN+rVV10's energy from the gas was off by 0.38 eV on average (70% of their mean size), and too low in 16. Against seven measured activation energies of eliminations from silanes, halodisilanes and germanes in the gas, r²SCAN+rVV10 with zero-point terms was off by 0.18 eV on average (8%), and missed our mark on the changes between like reactions (0.28 eV off, or about 100% of their mean size). On those molecules ωB97M-V (7%) and CCSD(T) (5%) met our marks. The highest step of one atom's removal didn't predict the measured activation energies of eight whole etches of Si and SiO₂, and missed our mark. Three of those, all by halogens or their atoms, had a stage for which no path to a stable product was found, and the other five were off by 0.8 eV on average (about 80%). These checks, and any counts of repeated searches, are from calculations in our DFT code, another code. The quickest 26 of 28 steps that were searched afresh in both codes had the same sort of outcome, though in one a search found only a part of the path. Their r²SCAN+rVV10 barriers and other energies differed by a mean 0.018 eV (under 2%), and by at most 0.05 eV but for two reaction energies (0.13 and 0.28 eV), whose searches probably found different products. The other 2 weren't compared. RPBE has no dispersion term, so can put a state that dispersion binds, as it does a large adsorbed molecule, far too high. The methods' agreement is therefore also counted without it."}, {"for": ["none"], "about": "Plane-wave PAW DFT on slabs in VASP 6.6.1, with no zero-point terms. A learned potential proposed the structures, r²SCAN+rVV10 converged them, and any other method is a single point on those. Where 17 saddles from the same search were set against experiments, mostly for small molecules on silicon and metals, r²SCAN+rVV10's energy from the gas was off by 0.38 eV on average (70% of their mean size), and too low in 16. Against seven measured activation energies of eliminations from silanes, halodisilanes and germanes in the gas, r²SCAN+rVV10 with zero-point terms was off by 0.18 eV on average (8%), and missed our mark on the changes between like reactions (0.28 eV off, or about 100% of their mean size). On those molecules ωB97M-V (7%) and CCSD(T) (5%) met our marks. The highest step of one atom's removal didn't predict the measured activation energies of eight whole etches of Si and SiO₂, and missed our mark. Three of those, all by halogens or their atoms, had a stage for which no path to a stable product was found, and the other five were off by 0.8 eV on average (about 80%). These checks, and any counts of repeated searches, are from calculations in our DFT code, another code. The quickest 26 of 28 steps that were searched afresh in both codes had the same sort of outcome, though in one a search found only a part of the path. Their r²SCAN+rVV10 barriers and other energies differed by a mean 0.018 eV (under 2%), and by at most 0.05 eV but for two reaction energies (0.13 and 0.28 eV), whose searches probably found different products. The other 2 weren't compared. RPBE has no dispersion term, so can put a state that dispersion binds, as it does a large adsorbed molecule, far too high. The methods' agreement is therefore also counted without it. A value “on a cluster” is a hybrid's on the slab, corrected to the named method on a cluster that is cut from it, and so isn't independent of that hybrid's."}], "members": [{"member": "H₂O", "note": "Its own record lists a doubt. In its adsorbed complex a proton is shared or has passed to a base. The path's start lies 0.42 eV above the adsorbed complex. No path up to it was converged, so a higher saddle may lie there. A proton is held on the way by the surface's own N, so the surface helps this path as a base or a relay would. ", "r²SCAN+rVV10": 1.47, "HSE06-D3(BJ)": 1.53, "rev-vdW-DF2": 1.49, "RPBE": 1.64}, {"member": "none", "note": "Its own record lists a doubt.", "r²SCAN+rVV10": 2.02, "CCSD(T) on a cluster": 2.26, "HSE06-D3(BJ)": 2.13, "rev-vdW-DF2": 1.93, "RPBE": 2.08, "ωB97M-V on a cluster": 2.13}], "agreement": {"margin": 0.03, "all methods but RPBE and CCSD(T) on a cluster and ωB97M-V on a cluster": {"on_each_member's_sign": {"agree": 2, "disagree": 0}, "on_each_pair's_order": {"agree": 1, "disagree": 0}}, "all methods": {"on_each_member's_sign": {"agree": 2, "disagree": 0}, "on_each_pair's_order": {"agree": 1, "disagree": 0}}, "HSE06-D3(BJ) against r²SCAN+rVV10": {"on_each_member's_sign": {"agree": 2, "disagree": 0}, "on_each_pair's_order": {"agree": 1, "disagree": 0}, "mean_difference": 0.085, "mean_absolute_difference_as_percent_of_the_mean_size": 4.9, "mean_absolute_difference_in_changes_between_members_as_percent_of_their_mean_size": 9.1}, "rev-vdW-DF2 against r²SCAN+rVV10": {"on_each_member's_sign": {"agree": 2, "disagree": 0}, "on_each_pair's_order": {"agree": 1, "disagree": 0}, "mean_difference": -0.035, "mean_absolute_difference_as_percent_of_the_mean_size": 3.2, "mean_absolute_difference_in_changes_between_members_as_percent_of_their_mean_size": 20.0}, "RPBE against r²SCAN+rVV10": {"on_each_member's_sign": {"agree": 2, "disagree": 0}, "on_each_pair's_order": {"agree": 1, "disagree": 0}, "mean_difference": 0.115, "mean_absolute_difference_as_percent_of_the_mean_size": 6.6, "mean_absolute_difference_in_changes_between_members_as_percent_of_their_mean_size": 20.0}}}, {"quantity": "the largest rise on the whole way from the reactants to the products, any desorption included, in eV", "methods_and_checks": [{"for": ["H₂O"], "about": "Plane-wave PAW DFT on slabs in VASP 6.6.1, with no zero-point terms. A learned potential proposed the structures, r²SCAN+rVV10 converged them, and any other method is a single point on those. Where 17 saddles from the same search were set against experiments, mostly for small molecules on silicon and metals, r²SCAN+rVV10's energy from the gas was off by 0.38 eV on average (70% of their mean size), and too low in 16. Against seven measured activation energies of eliminations from silanes, halodisilanes and germanes in the gas, r²SCAN+rVV10 with zero-point terms was off by 0.18 eV on average (8%), and missed our mark on the changes between like reactions (0.28 eV off, or about 100% of their mean size). On those molecules ωB97M-V (7%) and CCSD(T) (5%) met our marks. The highest step of one atom's removal didn't predict the measured activation energies of eight whole etches of Si and SiO₂, and missed our mark. Three of those, all by halogens or their atoms, had a stage for which no path to a stable product was found, and the other five were off by 0.8 eV on average (about 80%). These checks, and any counts of repeated searches, are from calculations in our DFT code, another code. The quickest 26 of 28 steps that were searched afresh in both codes had the same sort of outcome, though in one a search found only a part of the path. Their r²SCAN+rVV10 barriers and other energies differed by a mean 0.018 eV (under 2%), and by at most 0.05 eV but for two reaction energies (0.13 and 0.28 eV), whose searches probably found different products. The other 2 weren't compared. RPBE has no dispersion term, so can put a state that dispersion binds, as it does a large adsorbed molecule, far too high. The methods' agreement is therefore also counted without it."}, {"for": ["none"], "about": "Plane-wave PAW DFT on slabs in VASP 6.6.1, with no zero-point terms. A learned potential proposed the structures, r²SCAN+rVV10 converged them, and any other method is a single point on those. Where 17 saddles from the same search were set against experiments, mostly for small molecules on silicon and metals, r²SCAN+rVV10's energy from the gas was off by 0.38 eV on average (70% of their mean size), and too low in 16. Against seven measured activation energies of eliminations from silanes, halodisilanes and germanes in the gas, r²SCAN+rVV10 with zero-point terms was off by 0.18 eV on average (8%), and missed our mark on the changes between like reactions (0.28 eV off, or about 100% of their mean size). On those molecules ωB97M-V (7%) and CCSD(T) (5%) met our marks. The highest step of one atom's removal didn't predict the measured activation energies of eight whole etches of Si and SiO₂, and missed our mark. Three of those, all by halogens or their atoms, had a stage for which no path to a stable product was found, and the other five were off by 0.8 eV on average (about 80%). These checks, and any counts of repeated searches, are from calculations in our DFT code, another code. The quickest 26 of 28 steps that were searched afresh in both codes had the same sort of outcome, though in one a search found only a part of the path. Their r²SCAN+rVV10 barriers and other energies differed by a mean 0.018 eV (under 2%), and by at most 0.05 eV but for two reaction energies (0.13 and 0.28 eV), whose searches probably found different products. The other 2 weren't compared. RPBE has no dispersion term, so can put a state that dispersion binds, as it does a large adsorbed molecule, far too high. The methods' agreement is therefore also counted without it. A value “on a cluster” is a hybrid's on the slab, corrected to the named method on a cluster that is cut from it, and so isn't independent of that hybrid's."}], "members": [{"member": "H₂O", "note": "Its own record lists a doubt. In its adsorbed complex a proton is shared or has passed to a base. A proton is held on the way by the surface's own N, so the surface helps this path as a base or a relay would. ", "r²SCAN+rVV10": 1.47, "HSE06-D3(BJ)": 1.53, "rev-vdW-DF2": 1.49, "RPBE": 1.64}, {"member": "none", "note": "Its own record lists a doubt.", "r²SCAN+rVV10": 2.02, "CCSD(T) on a cluster": 2.26, "HSE06-D3(BJ)": 2.13, "rev-vdW-DF2": 1.93, "RPBE": 2.08, "ωB97M-V on a cluster": 2.13}], "agreement": {"margin": 0.03, "all methods but RPBE and CCSD(T) on a cluster and ωB97M-V on a cluster": {"on_each_member's_sign": {"agree": 2, "disagree": 0}, "on_each_pair's_order": {"agree": 1, "disagree": 0}}, "all methods": {"on_each_member's_sign": {"agree": 2, "disagree": 0}, "on_each_pair's_order": {"agree": 1, "disagree": 0}}, "HSE06-D3(BJ) against r²SCAN+rVV10": {"on_each_member's_sign": {"agree": 2, "disagree": 0}, "on_each_pair's_order": {"agree": 1, "disagree": 0}, "mean_difference": 0.085, "mean_absolute_difference_as_percent_of_the_mean_size": 4.9, "mean_absolute_difference_in_changes_between_members_as_percent_of_their_mean_size": 9.1}, "rev-vdW-DF2 against r²SCAN+rVV10": {"on_each_member's_sign": {"agree": 2, "disagree": 0}, "on_each_pair's_order": {"agree": 1, "disagree": 0}, "mean_difference": -0.035, "mean_absolute_difference_as_percent_of_the_mean_size": 3.2, "mean_absolute_difference_in_changes_between_members_as_percent_of_their_mean_size": 20.0}, "RPBE against r²SCAN+rVV10": {"on_each_member's_sign": {"agree": 2, "disagree": 0}, "on_each_pair's_order": {"agree": 1, "disagree": 0}, "mean_difference": 0.115, "mean_absolute_difference_as_percent_of_the_mean_size": 6.6, "mean_absolute_difference_in_changes_between_members_as_percent_of_their_mean_size": 20.0}}}, {"quantity": "the saddle's energy from the gas, in eV", "methods_and_checks": [{"for": ["H₂O"], "about": "Plane-wave PAW DFT on slabs in VASP 6.6.1, with no zero-point terms. A learned potential proposed the structures, r²SCAN+rVV10 converged them, and any other method is a single point on those. Where 17 saddles from the same search were set against experiments, mostly for small molecules on silicon and metals, r²SCAN+rVV10's energy from the gas was off by 0.38 eV on average (70% of their mean size), and too low in 16. Against seven measured activation energies of eliminations from silanes, halodisilanes and germanes in the gas, r²SCAN+rVV10 with zero-point terms was off by 0.18 eV on average (8%), and missed our mark on the changes between like reactions (0.28 eV off, or about 100% of their mean size). On those molecules ωB97M-V (7%) and CCSD(T) (5%) met our marks. The highest step of one atom's removal didn't predict the measured activation energies of eight whole etches of Si and SiO₂, and missed our mark. Three of those, all by halogens or their atoms, had a stage for which no path to a stable product was found, and the other five were off by 0.8 eV on average (about 80%). These checks, and any counts of repeated searches, are from calculations in our DFT code, another code. The quickest 26 of 28 steps that were searched afresh in both codes had the same sort of outcome, though in one a search found only a part of the path. Their r²SCAN+rVV10 barriers and other energies differed by a mean 0.018 eV (under 2%), and by at most 0.05 eV but for two reaction energies (0.13 and 0.28 eV), whose searches probably found different products. The other 2 weren't compared. RPBE has no dispersion term, so can put a state that dispersion binds, as it does a large adsorbed molecule, far too high. The methods' agreement is therefore also counted without it."}, {"for": ["none"], "about": "Plane-wave PAW DFT on slabs in VASP 6.6.1, with no zero-point terms. A learned potential proposed the structures, r²SCAN+rVV10 converged them, and any other method is a single point on those. Where 17 saddles from the same search were set against experiments, mostly for small molecules on silicon and metals, r²SCAN+rVV10's energy from the gas was off by 0.38 eV on average (70% of their mean size), and too low in 16. Against seven measured activation energies of eliminations from silanes, halodisilanes and germanes in the gas, r²SCAN+rVV10 with zero-point terms was off by 0.18 eV on average (8%), and missed our mark on the changes between like reactions (0.28 eV off, or about 100% of their mean size). On those molecules ωB97M-V (7%) and CCSD(T) (5%) met our marks. The highest step of one atom's removal didn't predict the measured activation energies of eight whole etches of Si and SiO₂, and missed our mark. Three of those, all by halogens or their atoms, had a stage for which no path to a stable product was found, and the other five were off by 0.8 eV on average (about 80%). These checks, and any counts of repeated searches, are from calculations in our DFT code, another code. The quickest 26 of 28 steps that were searched afresh in both codes had the same sort of outcome, though in one a search found only a part of the path. Their r²SCAN+rVV10 barriers and other energies differed by a mean 0.018 eV (under 2%), and by at most 0.05 eV but for two reaction energies (0.13 and 0.28 eV), whose searches probably found different products. The other 2 weren't compared. RPBE has no dispersion term, so can put a state that dispersion binds, as it does a large adsorbed molecule, far too high. The methods' agreement is therefore also counted without it. A value “on a cluster” is a hybrid's on the slab, corrected to the named method on a cluster that is cut from it, and so isn't independent of that hybrid's."}], "members": [{"member": "H₂O", "note": "Its own record lists a doubt. In its adsorbed complex a proton is shared or has passed to a base. A proton is held on the way by the surface's own N, so the surface helps this path as a base or a relay would. ", "r²SCAN+rVV10": 0.01, "HSE06-D3(BJ)": 0.21, "rev-vdW-DF2": 0.09, "RPBE": 0.82}, {"member": "none", "note": "Its own record lists a doubt.", "r²SCAN+rVV10": 1.17, "CCSD(T) on a cluster": 1.49, "HSE06-D3(BJ)": 1.37, "rev-vdW-DF2": 1.12, "RPBE": 1.54, "ωB97M-V on a cluster": 1.35}], "agreement": {"margin": 0.03, "all methods but RPBE and CCSD(T) on a cluster and ωB97M-V on a cluster": {"on_each_member's_sign": {"agree": 1, "disagree": 0, "too_close_to_tell": 1}, "on_each_pair's_order": {"agree": 1, "disagree": 0}}, "all methods": {"on_each_member's_sign": {"agree": 1, "disagree": 0, "too_close_to_tell": 1}, "on_each_pair's_order": {"agree": 1, "disagree": 0}}, "HSE06-D3(BJ) against r²SCAN+rVV10": {"on_each_member's_sign": {"agree": 1, "disagree": 0, "too_close_to_tell": 1}, "on_each_pair's_order": {"agree": 1, "disagree": 0}, "mean_difference": 0.2, "mean_absolute_difference_as_percent_of_the_mean_size": 33.9, "mean_absolute_difference_in_changes_between_members_as_percent_of_their_mean_size": 0.0}, "rev-vdW-DF2 against r²SCAN+rVV10": {"on_each_member's_sign": {"agree": 1, "disagree": 0, "too_close_to_tell": 1}, "on_each_pair's_order": {"agree": 1, "disagree": 0}, "mean_difference": 0.015, "mean_absolute_difference_as_percent_of_the_mean_size": 11.0, "mean_absolute_difference_in_changes_between_members_as_percent_of_their_mean_size": 11.2}, "RPBE against r²SCAN+rVV10": {"on_each_member's_sign": {"agree": 1, "disagree": 0, "too_close_to_tell": 1}, "on_each_pair's_order": {"agree": 1, "disagree": 0}, "mean_difference": 0.59, "mean_absolute_difference_as_percent_of_the_mean_size": 100.0, "mean_absolute_difference_in_changes_between_members_as_percent_of_their_mean_size": 37.9}}}, {"quantity": "the adsorption energy, in eV", "methods_and_checks": [{"for": ["H₂O"], "about": "Plane-wave PAW DFT on slabs in VASP 6.6.1, with no zero-point terms. A learned potential proposed the structures, r²SCAN+rVV10 converged them, and any other method is a single point on those. Where 17 saddles from the same search were set against experiments, mostly for small molecules on silicon and metals, r²SCAN+rVV10's energy from the gas was off by 0.38 eV on average (70% of their mean size), and too low in 16. Against seven measured activation energies of eliminations from silanes, halodisilanes and germanes in the gas, r²SCAN+rVV10 with zero-point terms was off by 0.18 eV on average (8%), and missed our mark on the changes between like reactions (0.28 eV off, or about 100% of their mean size). On those molecules ωB97M-V (7%) and CCSD(T) (5%) met our marks. The highest step of one atom's removal didn't predict the measured activation energies of eight whole etches of Si and SiO₂, and missed our mark. Three of those, all by halogens or their atoms, had a stage for which no path to a stable product was found, and the other five were off by 0.8 eV on average (about 80%). These checks, and any counts of repeated searches, are from calculations in our DFT code, another code. The quickest 26 of 28 steps that were searched afresh in both codes had the same sort of outcome, though in one a search found only a part of the path. Their r²SCAN+rVV10 barriers and other energies differed by a mean 0.018 eV (under 2%), and by at most 0.05 eV but for two reaction energies (0.13 and 0.28 eV), whose searches probably found different products. The other 2 weren't compared. RPBE has no dispersion term, so can put a state that dispersion binds, as it does a large adsorbed molecule, far too high. The methods' agreement is therefore also counted without it."}, {"for": ["none"], "about": "Plane-wave PAW DFT on slabs in VASP 6.6.1, with no zero-point terms. A learned potential proposed the structures, r²SCAN+rVV10 converged them, and any other method is a single point on those. Where 17 saddles from the same search were set against experiments, mostly for small molecules on silicon and metals, r²SCAN+rVV10's energy from the gas was off by 0.38 eV on average (70% of their mean size), and too low in 16. Against seven measured activation energies of eliminations from silanes, halodisilanes and germanes in the gas, r²SCAN+rVV10 with zero-point terms was off by 0.18 eV on average (8%), and missed our mark on the changes between like reactions (0.28 eV off, or about 100% of their mean size). On those molecules ωB97M-V (7%) and CCSD(T) (5%) met our marks. The highest step of one atom's removal didn't predict the measured activation energies of eight whole etches of Si and SiO₂, and missed our mark. Three of those, all by halogens or their atoms, had a stage for which no path to a stable product was found, and the other five were off by 0.8 eV on average (about 80%). These checks, and any counts of repeated searches, are from calculations in our DFT code, another code. The quickest 26 of 28 steps that were searched afresh in both codes had the same sort of outcome, though in one a search found only a part of the path. Their r²SCAN+rVV10 barriers and other energies differed by a mean 0.018 eV (under 2%), and by at most 0.05 eV but for two reaction energies (0.13 and 0.28 eV), whose searches probably found different products. The other 2 weren't compared. RPBE has no dispersion term, so can put a state that dispersion binds, as it does a large adsorbed molecule, far too high. The methods' agreement is therefore also counted without it. A value “on a cluster” is a hybrid's on the slab, corrected to the named method on a cluster that is cut from it, and so isn't independent of that hybrid's."}], "members": [{"member": "H₂O", "note": "Its own record lists a doubt. In its adsorbed complex a proton is shared or has passed to a base.", "r²SCAN+rVV10": -1.46, "HSE06-D3(BJ)": -1.32, "rev-vdW-DF2": -1.4, "RPBE": -0.82}, {"member": "none", "note": "Its own record lists a doubt.", "r²SCAN+rVV10": -0.86, "CCSD(T) on a cluster": -0.77, "HSE06-D3(BJ)": -0.76, "rev-vdW-DF2": -0.81, "RPBE": -0.54, "ωB97M-V on a cluster": -0.79}], "agreement": {"margin": 0.03, "all methods but RPBE and CCSD(T) on a cluster and ωB97M-V on a cluster": {"on_each_member's_sign": {"agree": 2, "disagree": 0}, "on_each_pair's_order": {"agree": 1, "disagree": 0}}, "all methods": {"on_each_member's_sign": {"agree": 2, "disagree": 0}, "on_each_pair's_order": {"agree": 1, "disagree": 0}}, "HSE06-D3(BJ) against r²SCAN+rVV10": {"on_each_member's_sign": {"agree": 2, "disagree": 0}, "on_each_pair's_order": {"agree": 1, "disagree": 0}, "mean_difference": 0.12, "mean_absolute_difference_as_percent_of_the_mean_size": 10.3, "mean_absolute_difference_in_changes_between_members_as_percent_of_their_mean_size": 6.7}, "rev-vdW-DF2 against r²SCAN+rVV10": {"on_each_member's_sign": {"agree": 2, "disagree": 0}, "on_each_pair's_order": {"agree": 1, "disagree": 0}, "mean_difference": 0.055, "mean_absolute_difference_as_percent_of_the_mean_size": 4.7, "mean_absolute_difference_in_changes_between_members_as_percent_of_their_mean_size": 1.7}, "RPBE against r²SCAN+rVV10": {"on_each_member's_sign": {"agree": 2, "disagree": 0}, "on_each_pair's_order": {"agree": 1, "disagree": 0}, "mean_difference": 0.48, "mean_absolute_difference_as_percent_of_the_mean_size": 41.4, "mean_absolute_difference_in_changes_between_members_as_percent_of_their_mean_size": 53.3}}}, {"quantity": "the reaction energy, in eV", "methods_and_checks": [{"for": ["H₂O"], "about": "Plane-wave PAW DFT on slabs in VASP 6.6.1, with no zero-point terms. A learned potential proposed the structures, r²SCAN+rVV10 converged them, and any other method is a single point on those. Where 17 saddles from the same search were set against experiments, mostly for small molecules on silicon and metals, r²SCAN+rVV10's energy from the gas was off by 0.38 eV on average (70% of their mean size), and too low in 16. Against seven measured activation energies of eliminations from silanes, halodisilanes and germanes in the gas, r²SCAN+rVV10 with zero-point terms was off by 0.18 eV on average (8%), and missed our mark on the changes between like reactions (0.28 eV off, or about 100% of their mean size). On those molecules ωB97M-V (7%) and CCSD(T) (5%) met our marks. The highest step of one atom's removal didn't predict the measured activation energies of eight whole etches of Si and SiO₂, and missed our mark. Three of those, all by halogens or their atoms, had a stage for which no path to a stable product was found, and the other five were off by 0.8 eV on average (about 80%). These checks, and any counts of repeated searches, are from calculations in our DFT code, another code. The quickest 26 of 28 steps that were searched afresh in both codes had the same sort of outcome, though in one a search found only a part of the path. Their r²SCAN+rVV10 barriers and other energies differed by a mean 0.018 eV (under 2%), and by at most 0.05 eV but for two reaction energies (0.13 and 0.28 eV), whose searches probably found different products. The other 2 weren't compared. RPBE has no dispersion term, so can put a state that dispersion binds, as it does a large adsorbed molecule, far too high. The methods' agreement is therefore also counted without it. A relay comes back unchanged, so it can't change this energy. Any differences here only show which forms of the surface and the product each case's search found."}, {"for": ["none"], "about": "Plane-wave PAW DFT on slabs in VASP 6.6.1, with no zero-point terms. A learned potential proposed the structures, r²SCAN+rVV10 converged them, and any other method is a single point on those. Where 17 saddles from the same search were set against experiments, mostly for small molecules on silicon and metals, r²SCAN+rVV10's energy from the gas was off by 0.38 eV on average (70% of their mean size), and too low in 16. Against seven measured activation energies of eliminations from silanes, halodisilanes and germanes in the gas, r²SCAN+rVV10 with zero-point terms was off by 0.18 eV on average (8%), and missed our mark on the changes between like reactions (0.28 eV off, or about 100% of their mean size). On those molecules ωB97M-V (7%) and CCSD(T) (5%) met our marks. The highest step of one atom's removal didn't predict the measured activation energies of eight whole etches of Si and SiO₂, and missed our mark. Three of those, all by halogens or their atoms, had a stage for which no path to a stable product was found, and the other five were off by 0.8 eV on average (about 80%). These checks, and any counts of repeated searches, are from calculations in our DFT code, another code. The quickest 26 of 28 steps that were searched afresh in both codes had the same sort of outcome, though in one a search found only a part of the path. Their r²SCAN+rVV10 barriers and other energies differed by a mean 0.018 eV (under 2%), and by at most 0.05 eV but for two reaction energies (0.13 and 0.28 eV), whose searches probably found different products. The other 2 weren't compared. RPBE has no dispersion term, so can put a state that dispersion binds, as it does a large adsorbed molecule, far too high. The methods' agreement is therefore also counted without it. A value “on a cluster” is a hybrid's on the slab, corrected to the named method on a cluster that is cut from it, and so isn't independent of that hybrid's. A relay comes back unchanged, so it can't change this energy. Any differences here only show which forms of the surface and the product each case's search found."}], "members": [{"member": "H₂O", "note": "Its own record lists a doubt. In its adsorbed complex a proton is shared or has passed to a base. It's to the lowest product found. The path's own is -0.47 eV in r²SCAN+rVV10.", "r²SCAN+rVV10": -0.49, "HSE06-D3(BJ)": -0.42, "rev-vdW-DF2": -0.45, "RPBE": -0.88}, {"member": "none", "note": "Its own record lists a doubt.", "r²SCAN+rVV10": -0.49, "CCSD(T) on a cluster": -0.42, "HSE06-D3(BJ)": -0.42, "rev-vdW-DF2": -0.45, "RPBE": -0.87, "ωB97M-V on a cluster": -0.43}], "agreement": {"margin": 0.03, "all methods but RPBE and CCSD(T) on a cluster and ωB97M-V on a cluster": {"on_each_member's_sign": {"agree": 2, "disagree": 0}, "on_each_pair's_order": {"agree": 0, "disagree": 0, "too_close_to_tell": 1}}, "all methods": {"on_each_member's_sign": {"agree": 2, "disagree": 0}, "on_each_pair's_order": {"agree": 0, "disagree": 0, "too_close_to_tell": 1}}, "HSE06-D3(BJ) against r²SCAN+rVV10": {"on_each_member's_sign": {"agree": 2, "disagree": 0}, "on_each_pair's_order": {"agree": 0, "disagree": 0, "too_close_to_tell": 1}, "mean_difference": 0.07, "mean_absolute_difference_as_percent_of_the_mean_size": 14.3, "mean_absolute_difference_in_changes_between_members_as_percent_of_their_mean_size": null}, "rev-vdW-DF2 against r²SCAN+rVV10": {"on_each_member's_sign": {"agree": 2, "disagree": 0}, "on_each_pair's_order": {"agree": 0, "disagree": 0, "too_close_to_tell": 1}, "mean_difference": 0.04, "mean_absolute_difference_as_percent_of_the_mean_size": 8.2, "mean_absolute_difference_in_changes_between_members_as_percent_of_their_mean_size": null}, "RPBE against r²SCAN+rVV10": {"on_each_member's_sign": {"agree": 2, "disagree": 0}, "on_each_pair's_order": {"agree": 0, "disagree": 0, "too_close_to_tell": 1}, "mean_difference": -0.385, "mean_absolute_difference_as_percent_of_the_mean_size": 78.6, "mean_absolute_difference_in_changes_between_members_as_percent_of_their_mean_size": null}}}]}